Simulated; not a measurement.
{"formula": "Mo4Fe2C", "space_group": "Fd-3m", "property": "magnetic moments under pressure", "method": {"name": "r²SCAN, from cells of slightly less and more volume with the shape and atoms relaxed, at 0 K", "program": "dft", "known_error": "In our tests of r²SCAN on three strongly magnetic metals, the net moment's fall with pressure was within 12% of the measured one in two of them, but three times too small in YFe₂, and in 29 crystals whose d ln m/d ln V was 1 or more, another meta-GGA found no magnetic order in half, and typically differed by a factor of two in the rest."}, "notes": ["The remaining notes are on the crystal's structure and ground state.", "r²SCAN puts the magnetic metals Cr, Fe and Co too low in energy beside many of their compounds, so one that has been made can seem unstable, most of all where that element is among its competing phases.", "r²SCAN can give a metal moments that are too large, or that the real one lacks, and can choose the wrong order."], "values": {"log_moment_slope_with_log_volume": 1.55, "hydrostatic_bulk_modulus_GPa": 258}, "structure": {"origin_choice": 2, "cell": {"a": 11.343}, "sites": [["Mo", "16c", 0, 0, 0], ["Mo", "48f", 0.4353, 0.125, 0.125], ["Fe", "32e", 0.2088, 0.2088, 0.2088], ["C", "16d", 0.5, 0.5, 0.5]], "relaxed_in": "r²SCAN", "starting_structure": "a calculated one from the Materials Project"}, "ground_state": {"method": "r²SCAN", "program": "dft", "energy_above_hull_meV_per_atom": 83, "magnetic_order": "ferromagnetic"}, "notes_on_the_results": {"notes": ["With 2% less and more volume (steps of 0.02 in ln V), and the shape and atoms relaxed, in the same magnetic order, the pressure changes by +5.39 and −4.94 GPa, which is a bulk modulus of 258 GPa.", "The integral of the spin density's size, which is 0.89 μB per atom, changes by −3.11% when squeezed and by +3.10% when stretched, so d ln m/d ln V is 1.55. The net moment changes by −0.068 and +0.053 μB per formula unit."]}, "run_times": {"this_property": ["r²SCAN relaxation in a fixed cell, 3 runs (28 atoms, 6×6×6 k-mesh, spin-polarised): from 41 s (4 steps) to 55 s (3 steps) on 16 vCPUs (AMD EPYC), summing to 2.4 min."]}}